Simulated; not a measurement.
{"property": "core-level binding energies and their shifts (XPS)", "surface": "bare Ir(111)", "species": "H2Se (hydrogen selenide), adsorbed whole. Its Se is bonded to 1 Ir of the surface.", "structure_from": "r²SCAN+rVV10 in our DFT code relaxed it, after a search with a learned potential. It's the lowest structure found in which the adsorbate stays whole, but the search also met a lower product of a reaction. In that functional it lies at -1.27 eV from the clean slab and the free adsorbate.", "series": ["Core levels after adsorption of the hydrides of Ge, As, Se and Br on bare Ir(111), changing the element", "Core levels after adsorption of the hydrides of group 16 on bare Ir(111), changing the element", "Core levels after adsorption of H2Se on the close-packed faces of bare metals, changing the metal"], "slab": "The slab was cut from the bulk crystal, with 4 atomic layers. The lowest 2 are held at the bulk's places. Here its cell has 64 Ir, Se and 2 H in all, on 1.02 nm², which makes 0.98 of the added species per nm².", "definition": "A binding energy is the energy that takes one electron out of that atom's core shell, with the other electrons relaxed and the nuclei held, as in the main line of an X-ray photoelectron spectrum (XPS). It counts from the Fermi level. For a shift from a gas, the clean face's work function is added. A shift is this line less the other, so that a positive one is a higher binding energy. Its initial-state part is the change in the depth of the shell's Kohn–Sham level without a hole, and its final-state part is the rest, which is negative where the hole is better screened. Satellites, multiplets and vibrations are left out.", "method": "Plane-wave PAW DFT in VASP 6.6.1, in r²SCAN, RPBE and PBEsol, all on that one structure, with a cutoff of 450 eV, real-space projectors, Gaussian smearing of 0.15 eV, a shifted 3×3 mesh, and the Coulomb kernel cut off across the vacuum. The PAW files are Ir, Se_GW and H. Each energy is the difference of two self-consistent total energies, with and without the hole (ΔSCF). The hole is spherical and has no spin, and the rest of the core is frozen. The runs have no spin. The electron goes to the Fermi level. Our own classical correction, for a charge and its mirror image with the calculated dipole, takes out the repulsion of the hole's periodic images. Charges are Bader's, from critic2, and count the hole's own. They're only a rough guide to a shift, since a hole makes its atom's basin swell, and the border between two atoms of one element moves easily. So a species' gain of Bader electrons overstates what the hole draws from the slab, most of all where its atom is bonded to the surface. A bond here is a distance within about 0.4 Å of the sum of two covalent radii.", "scale": "The calculation gives only differences, so each functional is made to match one measured line of each element, which no shift depends on: Se 3d5/2 at 53.1 eV from the Fermi level in 2H-NbSe₂ (as given by Merentsov et al., 2023); Ir 4f7/2 at 60.8 eV from the Fermi level in iridium (as given by the X-Ray Data Booklet).", "known_errors": "Our lab check was on faces of metals, clean and with atoms or small molecules. r²SCAN missed 19 measured shifts of the substrate's own top atoms by 0.07 eV on average, or 20% of their mean size (RPBE by 0.06 eV and PBEsol by 0.06 eV), and by 0.1 at most, and had the right sign in 15 of the 15 of 0.2 eV or more. It missed 34 binding energies by 0.20 eV on average, or 0.05% (RPBE by 0.26 eV and PBEsol by 0.27 eV), and by 0.7 at most. In a change of those from one species or surface to another it missed by 0.29 eV, or 23% of the changes' mean size. That met our own marks. It had no case like this one, with such a species on this sort of substrate, so these values' errors may be larger. The scale of Se is set in a metallic crystal, and carries over to other materials less well. On such scales r²SCAN's binding energies of gases were off from measurements by -0.1 to +0.1 eV for Sn, -1.2 to -0.3 eV for Ti, -1.1 to -0.3 eV for Cr, +0.3 to +0.4 eV for Fe and +0.2 to +0.9 eV for Co (at most 0.3%), and no other element was tested. A distance between such a line and another element's has that error too, and shifts between like compounds should be surer. On the molecules by which we chose the PAW files, r²SCAN's shifts differed on average from those of all-electron PySCF, whose whole core relaxes, by 0.03 eV for Se (2%; 2 molecules; 0.03 eV in the final-state part alone). No all-electron calculation has tested the frozen core of Ir. In tests on Al, Cu or Ru, a line moved by 0.02 eV on average and 0.07 at most with the holes twice as far apart, at the same coverage (6 holes, in PBEsol); by 0.01 eV on average and 0.02 at most with a finer k-mesh (6 holes, in PBEsol); by 0.04 eV on average and 0.14 at most with a cutoff of 600 eV and exact projectors (6 holes, in r²SCAN). At the top of a tall species the holes' distance moved one by 0.11 eV. No thicker slab of a metal was tested. No shift of a surface species from a free molecule was checked against measurements, and such a one also has the error of the face's vacuum level. The lines are for this coverage, and include the field of the species in the other cells. In three PBEsol tests outside metals, a quarter of the coverage moved a line by 0.14 to 0.37 eV, or 14 to 27% of the species' change to the vacuum level. A line also depends on its structure: bonds 0.02 Å shorter moved one molecule's Hf 4f by 0.22 eV.", "substrate": {"about": "Its own lines are of a hole in a supercell of 64 atoms of the bulk crystal, at the slab's calculated lattice. The scales' crystals have lattices of their own, so even a pure metal's line can differ a little from the one that sets its scale.", "binding_energy_eV": {"Ir 4f7/2": {"r²SCAN": 60.81, "RPBE": 60.81, "PBEsol": 60.81}}, "clean_face's_work_function_eV": {"r²SCAN": 5.56, "RPBE": 5.35, "PBEsol": 5.64}, "work_function_with_the_species_in_r²SCAN_eV": 4.74}, "lines": [{"line": "Se 3d5/2", "atom": "Se1", "which_is": "Se in H2Se, bonded to 2 H, and to Ir of the surface", "atoms_like_it_with_itself": 1, "bond_lengths_ang": {"H": [1.48, 1.48], "surface Ir": [2.45]}, "height_over_the_clean_face's_outermost_heavy_atom_ang": 2.5, "binding_energy_eV": {"r²SCAN": 56.19, "RPBE": 55.99, "PBEsol": 55.85}, "shifts": [{"from": "free H2Se's Se bonded to 2 H", "eV": {"r²SCAN": -0.72, "RPBE": -0.93, "PBEsol": -0.72}, "initial-state_part_in_r²SCAN_eV": 2.65, "final-state_part_in_r²SCAN_eV": -3.37}], "in_r²SCAN": {"bader_charge_without_and_with_the_hole_e": [0.38, 0.21], "species'_gain_of_bader_electrons_with_the_hole": 0.73, "correction_for_the_hole's_images_already_included_eV": -0.02}}, {"line": "Ir 4f7/2", "atom": "Ir2", "which_is": "surface Ir bonded to 9 Ir, and to Se of the species", "atoms_like_it_with_itself": 1, "bond_lengths_ang": {"Ir": "2.73 to 2.74", "species Se": [2.45]}, "height_over_the_clean_face's_outermost_heavy_atom_ang": 0.1, "binding_energy_eV": {"r²SCAN": 60.65, "RPBE": 60.64, "PBEsol": 60.64}, "shifts": [{"from": "the substrate's own line", "eV": {"r²SCAN": -0.16, "RPBE": -0.17, "PBEsol": -0.17}, "initial-state_part_in_r²SCAN_eV": -0.31, "final-state_part_in_r²SCAN_eV": 0.15}], "in_r²SCAN": {"bader_charge_without_and_with_the_hole_e": [-0.07, -0.21], "correction_for_the_hole's_images_already_included_eV": 0.0}}], "agreement_of_the_functionals": {"shifts_whose_sign_they_agree_on": 2, "shifts_whose_sign_they_disagree_on": 0, "their_mean_span": "0.11 eV, or 25% of the shifts' mean size"}, "clean_face's_top_atoms'_binding_energies_in_r²SCAN_eV": ["Ir bonded to 9 Ir, 0.0 Å deep: 60.34", "Ir bonded to 12 Ir, 2.2 Å deep: 60.96"], "structure": {"about": "In Å, with z along the outward normal. The atoms with lines are numbered, and the rest of the species and the slab's nearest atoms follow.", "cell_ang": [[10.844, 0.0, 0.0], [-5.422, 9.391, 0.0], [0.0, 0.0, 20.0]], "atoms": ["Se1 0.00 0.00 0.00", "Ir2 0.01 0.10 -2.44", "H -1.08 0.95 0.34", "H 1.02 1.02 0.36", "Ir 1.38 2.46 -2.55", "Ir -1.33 0.87 -4.70", "Ir 0.01 -1.46 -4.69", "Ir 1.36 0.87 -4.70", "Ir -2.72 0.09 -2.55", "Ir -1.36 -2.27 -2.55", "Ir -1.35 2.47 -2.55", "Ir 1.38 -2.27 -2.55", "Ir 2.75 0.09 -2.55"]}, "run_times": ["the ground state of a slab in VASP, in PBEsol and then RPBE and then r²SCAN (67 atoms): 2,016 s on 16 vCPUs (AMD EPYC).", "a core hole of a slab in VASP, in PBEsol and then RPBE and then r²SCAN, 2 runs (67 atoms): 1,728 to 2,507 s each on 16 vCPUs (AMD EPYC, Intel Xeon)."]}